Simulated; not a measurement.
{"formula": "SmCrO3", "space_group": "Pnma", "property": "relaxed structure and ground state", "method": {"name": "LAK", "program": "VASP 6.6.1", "in_general": "The crystal is relaxed with density functional theory in VASP, a plane-wave PAW code, using LAK, a meta-GGA functional, with spin. DFT starts from a learned potential's guess (PET-MAD or PET-OMat) where that lies near the starting structure, and from the starting structure too where the guess goes far. A few collinear magnetic orders are tried wherever a moment survives, and the relaxation keeps the starting symmetry unless such an order lowers it. All this is at 0 K, for perfectly ordered crystals, without zero-point energy, spin–orbit coupling, a Hubbard U or long-range dispersion forces. VASP gives the energies, forces and stresses, and our own optimiser moves the atoms and the cell, with the stress corrected for the finite cutoff.", "caveats": ["Sm's empty 4f level may really lie below the conduction band, and narrow the gap.", "Holding 4f in the core can leave false steps in formation energy against La and Lu, which keep it in the valence. We haven't measured them in LAK. A frozen 4f shell overstates the lanthanides' contraction. In our r²SCAN tests against measured cells, insulators' volumes were typically 2% too large with Pr or Nd and 1 to 2% too small with Dy to Tm, against 0.5% too large with Y, La or Lu.", "Our PAW files hold the 4f electrons of Sm in the core, as those of a trivalent ion, so its 4f moments and levels are left out unless a method treats that shell by name."]}, "notes": ["Sm is calculated as trivalent, with its 4f electrons held in the core, so their moment and levels are left out.", "Holding 4f in the core can leave false steps in formation energy against La and Lu, which keep it in the valence. We haven't measured them in LAK. A frozen 4f shell overstates the lanthanides' contraction. In our r²SCAN tests against measured cells, insulators' volumes were typically 2% too large with Pr or Nd and 1 to 2% too small with Dy to Tm, against 0.5% too large with Y, La or Lu. Sm's empty 4f level may really lie below the conduction band, and narrow the gap."], "structure": {"cell": {"a": 5.584, "b": 7.726, "c": 5.406}, "sites": [["Sm", "4c", 0.0553, 0.25, 0.4869], ["Cr", "4a", 0, 0, 0], ["O", "4c", 0.4742, 0.25, 0.5913], ["O", "8d", 0.2046, 0.5478, 0.7025]], "relaxed_in": "LAK", "starting_structure": "a calculated one from the Materials Project", "before_relaxation": {"space_group": "Pnma", "cell": {"a": 5.547, "b": 7.654, "c": 5.352}, "sites": [["Sm", "4c", 0.058, 0.25, 0.4856], ["Cr", "4a", 0, 0, 0], ["O", "4c", 0.474, 0.25, 0.5926], ["O", "8d", 0.2038, 0.5486, 0.7014]]}}, "values": {"volume_Å3_per_atom": 11.66, "density_g_per_cm3": 7.13, "formation_energy_eV_per_atom": -3.199, "band_gap_eV": 2.88, "least_direct_gap_eV": 2.94, "magnetic_order_without_4f_moments": "antiferromagnetic", "net_spin_moment_without_4f_moments_μB_per_formula_unit": 0.0, "largest_atomic_spin_moment_without_4f_moments_μB": 2.4}, "notes_on_the_results": {"notes": ["Relaxed SmCrO₃: space group Pnma, 20 atoms in the primitive cell, 11.66 Å³ per atom, 7.13 g/cm³", "Neighbours: Sm has 8 O at 2.32 to 2.71 Å [1 more O at 3.16 Å]. Cr has 6 O (2 at 2.00 and 4 at 2.01 Å) [CrO₆ octahedron]. O1 has 2 Cr at 2.00 Å (150° apart) and 2 Sm at 2.32 and 2.41 Å. O2 has 2 Cr at 2.01 Å (150° apart) and 3 Sm (1 at 2.37, 1 at 2.57 and 1 at 2.71 Å). The shortest Sm–Cr distance is 3.15 Å, Sm–Sm 3.79 Å and Cr–Cr 3.86 Å.", "Formation energy: −3.199 eV per atom, from rhombohedral Sm (space group R-3m, with weak antiferromagnetic 5d moments in LAK), antiferromagnetic bcc Cr (space group Im-3m) and O₂ molecules.", "Magnetism: antiferromagnetic, with no net moment. Spins are opposed in all of the Cr–Cr pairs at 3.86 Å and in all at 3.89 Å. The spins form alternating (110) layers, 2.3 Å apart. The pairs that O bridges at over 140° are Cr–O–Cr at 3.86 Å (150°) and 3.89 Å (150°), all opposed. The moments within atomic spheres, whose radii are about 0.4 of each atom's shortest bond and so grow with it, are Cr ±2.40 μB. Sm's 4f moment is left out, since its 4f electrons are held in the core.", "This is the lowest state found from 18 collinear starts. On the structure relaxed from parallel spins, rougher runs with fewer k-points give the states these energies in meV per Cr, by the share of Cr–Cr pairs that are opposed: this order (all at 3.87 Å, all at 3.89 Å and none at 5.41 Å), −32; half at 3.87 Å, all at 3.89 Å and none at 5.41 Å, −27; none at 3.87 Å, all at 3.89 Å and none at 5.41 Å, −23; all at 3.87 Å, half at 3.89 Å and none at 5.41 Å, −22; parallel, 0. With each relaxed and with the full k-points, this state lies 34 meV per Cr below parallel spins. The list leaves out further states, from −20 up.", "Band gap (LAK): 2.88 eV, indirect, from the zone-boundary point k = (0.5, 0, 0.5) to Γ. The least direct gap is 2.94 eV, at Γ. Here k is in the reciprocal axes of the conventional cell."]}, "run_times": {"this_calculation": ["The learned potential PET-OMat, first guess at the structure, which DFT may not use (20 atoms): 10 s on 4 vCPUs (AMD EPYC).", "VASP, LAK single point, 17 runs (light settings): from 3.9 min (20 atoms, 24 k-points) to 23 min (40 atoms, 12 k-points, spin-polarised) on 4 vCPUs, summing to 3.5 h.", "VASP, LAK single point, 6 runs (spin-polarised): from 6.2 min (20 atoms, 96 k-points) to 15 min (40 atoms, 16 k-points, light settings) on 16 vCPUs (AMD EPYC), summing to 61 min.", "The learned potential PET-OMat, finite-difference Hessian to precondition DFT's relaxation, 2 runs (20 atoms): 9 to 11 s each on 4 vCPUs (Intel Xeon).", "VASP, LAK relaxation, 2 runs (20 atoms, 24 k-points, spin-polarised, 3 steps): 8.3 to 8.9 min each on 16 vCPUs (AMD EPYC).", "VASP, LAK single point with band energies (20 atoms, 96 k-points, bands at 151 k-points, spin-polarised): 28 min on 16 vCPUs (AMD EPYC).", "Together these used 42 vCPU-hours."]}}